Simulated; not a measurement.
{"formula": "Co2(AsO4)(OH)", "space_group": "Pnnm", "property": "band gap and magnetic moments under pressure", "method": {"name": "r²SCAN+U (U = 2.3 eV on Co), from cells of slightly less and more volume with the shape and atoms relaxed, at 0 K", "program": "dft", "known_error": "In our tests of r²SCAN on nine mostly stiff crystals without moments, the gap's dE/d ln V was on average 1.0 eV from the measured one and its dE/dP 7 meV per GPa, though a soft crystal's error per GPa can be many times that, and those tests say nothing of a magnet's slopes."}, "notes": ["The remaining notes are on the crystal's structure and ground state.", "In our tests on oxides, the gap in r²SCAN with a U missed measured ones by 0.5 eV on average, and was about as often too wide as too narrow.", "r²SCAN+U can choose the wrong magnetic order, or give one to a crystal that really has none."], "caution": "Some of these results are doubtful; see the notes after them.", "structure": {"cell": {"a": 8.326, "b": 8.546, "c": 6.091}, "sites": [["Co", "4e", 0, 0, 0.2457], ["Co", "4g", 0.1378, 0.3731, 0], ["H", "4g", 0.2157, 0.089, 0], ["As", "4g", 0.2483, 0.7464, 0], ["O", "4g", 0.1022, 0.6091, 0], ["O", "4g", 0.1074, 0.1294, 0], ["O", "4g", 0.4234, 0.6452, 0], ["O", "8h", 0.2291, 0.8636, 0.2229]], "relaxed_in": "r²SCAN+U (U = 2.3 eV on Co)", "starting_structure": "a measured one from the Crystallography Open Database"}, "values": {"gap_slope_with_pressure_meV_per_GPa": -6.8, "gap_slope_with_log_volume_eV": 0.6, "least_direct_gap_slope_with_log_volume_eV": 0.6, "log_moment_slope_with_log_volume": 0.01, "hydrostatic_bulk_modulus_GPa": 88.0}, "ground_state": {"method": "r²SCAN+U", "program": "dft", "energy_above_hull_meV_per_atom": 0, "band_gap_eV": 2.55, "magnetic_order": "antiferromagnetic"}, "notes_on_the_results": {"notes": ["With 2% less and more volume (steps of 0.02 in ln V), and the shape and atoms relaxed, in the same magnetic order, the pressure changes by +1.83 and −1.69 GPa, which is a bulk modulus of 88.0 GPa. Each 1% of volume changes a by 0.58%, b by 0.21% and c by 0.21%.", "The r²SCAN+U gap changes by −13 meV when squeezed and by +11 meV when stretched, so dE/d ln V is 0.60 eV and dE/dP is −6.8 meV per GPa.", "The gap stays direct, so the least direct gap has nearly the same slope.", "The integral of the spin density's size, which is 0.66 μB per atom, changes by −0.03% when squeezed and by +0.03% when stretched, so d ln m/d ln V is 0.01.", "A slope of under 1 eV in the volume is within the method's error, so even its sign is unsure."]}, "run_times": {"this_property": ["r²SCAN+U relaxation in a fixed cell, 7 runs (36 atoms, 96 k-points, spin-polarised): from 2.9 min (4 steps) to 15 min (6 steps) on 16 vCPUs, summing to 48 min.", "r²SCAN+U single point with band energies, 3 runs (36 atoms, 96 k-points, bands at 76 k-points, spin-polarised): 3.0 to 3.2 min each on 16 vCPUs (Intel Xeon), summing to 9.4 min.", "Together these used 15 vCPU-hours."]}}